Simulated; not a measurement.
{"series": "Responses to fields and strains: ZnO with n Mg on cation sites, in a cell of 48 formula units, as a film at 0% strain", "what_changes": "the number n", "about": "These values are gathered from the members' own records, and the series may have further members that aren't given here. A pair of members is compared in the methods that have both. The methods disagree on it if two put it in opposite orders, each by more than any stated margin, and it's otherwise too close to tell if one is within that margin. Signs are counted likewise. A percentage is null where the mean size is within the margin. Agreement between methods doesn't show that they're right.", "quantities": [{"quantity": "the wurtzite phase's static permittivity along c", "methods_and_checks": ["DFT, for one domain at 0 K, from structures that the learned potential PET-MAD proposed. Each functional has its own relaxations. Against measurements, the static permittivity of stress-free cells in r²SCAN+rVV10 had errors of +12 to +18% (2 values) in ZnO and its alloys."], "members": [{"member": "n = 0 (Zn48O48)", "r²SCAN+rVV10": 9.52, "r²SCAN": 9.65, "PBEsol": 10.87, "LDA": 10.11}, {"member": "n = 8 (Zn40Mg8O48)", "r²SCAN+rVV10": 8.8, "r²SCAN": 8.92, "PBEsol": 9.79, "LDA": 9.17}, {"member": "n = 16 (Zn32Mg16O48)", "r²SCAN+rVV10": 8.22, "r²SCAN": 8.31, "PBEsol": 9.02, "LDA": 8.49}, {"member": "n = 24 (Zn24Mg24O48)", "r²SCAN+rVV10": 7.76, "r²SCAN": 7.82, "PBEsol": 8.43, "LDA": 7.97}, {"member": "n = 32 (Mg32Zn16O48)", "r²SCAN+rVV10": 7.36, "r²SCAN": 7.4, "PBEsol": 7.95, "LDA": 7.56}], "agreement": {"margin": 0.05, "all methods": {"on_each_member's_sign": {"agree": 5, "disagree": 0}, "on_each_pair's_order": {"agree": 10, "disagree": 0}}, "r²SCAN against r²SCAN+rVV10": {"on_each_member's_sign": {"agree": 5, "disagree": 0}, "on_each_pair's_order": {"agree": 10, "disagree": 0}, "mean_difference": 0.088, "mean_absolute_difference_as_percent_of_the_mean_size": 1.1, "mean_absolute_difference_in_changes_between_members_as_percent_of_their_mean_size": 4.5}, "PBEsol against r²SCAN+rVV10": {"on_each_member's_sign": {"agree": 5, "disagree": 0}, "on_each_pair's_order": {"agree": 10, "disagree": 0}, "mean_difference": 0.88, "mean_absolute_difference_as_percent_of_the_mean_size": 10.6, "mean_absolute_difference_in_changes_between_members_as_percent_of_their_mean_size": 34.3}, "LDA against r²SCAN+rVV10": {"on_each_member's_sign": {"agree": 5, "disagree": 0}, "on_each_pair's_order": {"agree": 10, "disagree": 0}, "mean_difference": 0.328, "mean_absolute_difference_as_percent_of_the_mean_size": 3.9, "mean_absolute_difference_in_changes_between_members_as_percent_of_their_mean_size": 17.5}}}, {"quantity": "the wurtzite phase's e33, in C/m²", "methods_and_checks": ["DFT, for one domain at 0 K, from structures that the learned potential PET-MAD proposed. Each functional has its own relaxations. Against measurements, the constants e of stress-free cells in r²SCAN+rVV10 had errors of +9 to +43% (3 values) in ZnO and its alloys."], "members": [{"member": "n = 0 (Zn48O48)", "r²SCAN+rVV10": 1.33, "r²SCAN": 1.26, "PBEsol": 1.24, "LDA": 1.32}, {"member": "n = 8 (Zn40Mg8O48)", "r²SCAN+rVV10": 1.37, "r²SCAN": 1.31, "PBEsol": 1.3, "LDA": 1.37}, {"member": "n = 16 (Zn32Mg16O48)", "r²SCAN+rVV10": 1.45, "r²SCAN": 1.39, "PBEsol": 1.38, "LDA": 1.45}, {"member": "n = 24 (Zn24Mg24O48)", "r²SCAN+rVV10": 1.54, "r²SCAN": 1.48, "PBEsol": 1.48, "LDA": 1.56}, {"member": "n = 32 (Mg32Zn16O48)", "r²SCAN+rVV10": 1.66, "r²SCAN": 1.6, "PBEsol": 1.61, "LDA": 1.7}], "agreement": {"margin": 0.015, "all methods": {"on_each_member's_sign": {"agree": 5, "disagree": 0}, "on_each_pair's_order": {"agree": 10, "disagree": 0}}, "r²SCAN against r²SCAN+rVV10": {"on_each_member's_sign": {"agree": 5, "disagree": 0}, "on_each_pair's_order": {"agree": 10, "disagree": 0}, "mean_difference": -0.062, "mean_absolute_difference_as_percent_of_the_mean_size": 4.2, "mean_absolute_difference_in_changes_between_members_as_percent_of_their_mean_size": 2.4}, "PBEsol against r²SCAN+rVV10": {"on_each_member's_sign": {"agree": 5, "disagree": 0}, "on_each_pair's_order": {"agree": 10, "disagree": 0}, "mean_difference": -0.068, "mean_absolute_difference_as_percent_of_the_mean_size": 4.6, "mean_absolute_difference_in_changes_between_members_as_percent_of_their_mean_size": 10.8}, "LDA against r²SCAN+rVV10": {"on_each_member's_sign": {"agree": 5, "disagree": 0}, "on_each_pair's_order": {"agree": 10, "disagree": 0}, "mean_difference": 0.01, "mean_absolute_difference_as_percent_of_the_mean_size": 1.0, "mean_absolute_difference_in_changes_between_members_as_percent_of_their_mean_size": 14.5}}}, {"quantity": "the wurtzite phase's d33 with its plane clamped, in pm/V", "methods_and_checks": ["DFT, for one domain at 0 K, from structures that the learned potential PET-MAD proposed. Each functional has its own relaxations. Against measurements, the constants d of stress-free cells in r²SCAN+rVV10 had errors of +71 to +122% (2 values) in ZnO and its alloys."], "members": [{"member": "n = 0 (Zn48O48)", "r²SCAN+rVV10": 5.95, "r²SCAN": 5.7, "PBEsol": 5.74, "LDA": 5.52}, {"member": "n = 8 (Zn40Mg8O48)", "r²SCAN+rVV10": 6.53, "r²SCAN": 6.27, "PBEsol": 6.38, "LDA": 6.14}, {"member": "n = 16 (Zn32Mg16O48)", "r²SCAN+rVV10": 7.34, "r²SCAN": 7.05, "PBEsol": 7.26, "LDA": 7.02}, {"member": "n = 24 (Zn24Mg24O48)", "r²SCAN+rVV10": 8.47, "r²SCAN": 8.09, "PBEsol": 8.5, "LDA": 8.31}, {"member": "n = 32 (Mg32Zn16O48)", "r²SCAN+rVV10": 10.09, "r²SCAN": 9.56, "PBEsol": 10.29, "LDA": 10.23}], "agreement": {"margin": 0.05, "all methods": {"on_each_member's_sign": {"agree": 5, "disagree": 0}, "on_each_pair's_order": {"agree": 10, "disagree": 0}}, "r²SCAN against r²SCAN+rVV10": {"on_each_member's_sign": {"agree": 5, "disagree": 0}, "on_each_pair's_order": {"agree": 10, "disagree": 0}, "mean_difference": -0.342, "mean_absolute_difference_as_percent_of_the_mean_size": 4.5, "mean_absolute_difference_in_changes_between_members_as_percent_of_their_mean_size": 6.7}, "PBEsol against r²SCAN+rVV10": {"on_each_member's_sign": {"agree": 5, "disagree": 0}, "on_each_pair's_order": {"agree": 10, "disagree": 0}, "mean_difference": -0.042, "mean_absolute_difference_as_percent_of_the_mean_size": 1.7, "mean_absolute_difference_in_changes_between_members_as_percent_of_their_mean_size": 9.8}, "LDA against r²SCAN+rVV10": {"on_each_member's_sign": {"agree": 5, "disagree": 0}, "on_each_pair's_order": {"agree": 10, "disagree": 0}, "mean_difference": -0.232, "mean_absolute_difference_as_percent_of_the_mean_size": 3.8, "mean_absolute_difference_in_changes_between_members_as_percent_of_their_mean_size": 13.4}}}, {"quantity": "the wurtzite phase's thickness coupling kt², in %", "methods_and_checks": ["DFT, for one domain at 0 K, from structures that the learned potential PET-MAD proposed. Each functional has its own relaxations. This quantity wasn't checked against measurements in ZnO."], "members": [{"member": "n = 0 (Zn48O48)", "r²SCAN+rVV10": 8.6, "r²SCAN": 7.8, "PBEsol": 6.9, "LDA": 7.5}, {"member": "n = 8 (Zn40Mg8O48)", "r²SCAN+rVV10": 10.3, "r²SCAN": 9.5, "PBEsol": 8.7, "LDA": 9.4}, {"member": "n = 16 (Zn32Mg16O48)", "r²SCAN+rVV10": 12.7, "r²SCAN": 11.8, "PBEsol": 11.1, "LDA": 11.9}, {"member": "n = 24 (Zn24Mg24O48)", "r²SCAN+rVV10": 16.0, "r²SCAN": 14.7, "PBEsol": 14.4, "LDA": 15.5}, {"member": "n = 32 (Mg32Zn16O48)", "r²SCAN+rVV10": 20.4, "r²SCAN": 18.9, "PBEsol": 19.1, "LDA": 20.6}], "agreement": {"margin": 0.15, "all methods": {"on_each_member's_sign": {"agree": 5, "disagree": 0}, "on_each_pair's_order": {"agree": 10, "disagree": 0}}, "r²SCAN against r²SCAN+rVV10": {"on_each_member's_sign": {"agree": 5, "disagree": 0}, "on_each_pair's_order": {"agree": 10, "disagree": 0}, "mean_difference": -1.06, "mean_absolute_difference_as_percent_of_the_mean_size": 7.8, "mean_absolute_difference_in_changes_between_members_as_percent_of_their_mean_size": 6.5}, "PBEsol against r²SCAN+rVV10": {"on_each_member's_sign": {"agree": 5, "disagree": 0}, "on_each_pair's_order": {"agree": 10, "disagree": 0}, "mean_difference": -1.56, "mean_absolute_difference_as_percent_of_the_mean_size": 11.5, "mean_absolute_difference_in_changes_between_members_as_percent_of_their_mean_size": 2.7}, "LDA against r²SCAN+rVV10": {"on_each_member's_sign": {"agree": 5, "disagree": 0}, "on_each_pair's_order": {"agree": 10, "disagree": 0}, "mean_difference": -0.62, "mean_absolute_difference_as_percent_of_the_mean_size": 5.1, "mean_absolute_difference_in_changes_between_members_as_percent_of_their_mean_size": 10.2}}}, {"quantity": "the wurtzite phase's C33, in GPa", "methods_and_checks": ["DFT, for one domain at 0 K, from structures that the learned potential PET-MAD proposed. Each functional has its own relaxations. Against measurements, the stiffness of stress-free cells in r²SCAN+rVV10 had errors of −19 to +14% (5 values) in ZnO and its alloys."], "members": [{"member": "n = 0 (Zn48O48)", "r²SCAN+rVV10": 223.0, "r²SCAN": 221.0, "PBEsol": 217.0, "LDA": 239.0}, {"member": "n = 8 (Zn40Mg8O48)", "r²SCAN+rVV10": 211.0, "r²SCAN": 210.0, "PBEsol": 204.0, "LDA": 223.0}, {"member": "n = 16 (Zn32Mg16O48)", "r²SCAN+rVV10": 197.0, "r²SCAN": 197.0, "PBEsol": 190.0, "LDA": 206.0}, {"member": "n = 24 (Zn24Mg24O48)", "r²SCAN+rVV10": 182.0, "r²SCAN": 183.0, "PBEsol": 174.0, "LDA": 188.0}, {"member": "n = 32 (Mg32Zn16O48)", "r²SCAN+rVV10": 164.0, "r²SCAN": 167.0, "PBEsol": 157.0, "LDA": 166.0}], "agreement": {"margin": 1.5, "all methods": {"on_each_member's_sign": {"agree": 5, "disagree": 0}, "on_each_pair's_order": {"agree": 10, "disagree": 0}}, "r²SCAN against r²SCAN+rVV10": {"on_each_member's_sign": {"agree": 5, "disagree": 0}, "on_each_pair's_order": {"agree": 10, "disagree": 0}, "mean_difference": 0.2, "mean_absolute_difference_as_percent_of_the_mean_size": 0.7, "mean_absolute_difference_in_changes_between_members_as_percent_of_their_mean_size": 8.2}, "PBEsol against r²SCAN+rVV10": {"on_each_member's_sign": {"agree": 5, "disagree": 0}, "on_each_pair's_order": {"agree": 10, "disagree": 0}, "mean_difference": -7.0, "mean_absolute_difference_as_percent_of_the_mean_size": 3.6, "mean_absolute_difference_in_changes_between_members_as_percent_of_their_mean_size": 2.7}, "LDA against r²SCAN+rVV10": {"on_each_member's_sign": {"agree": 5, "disagree": 0}, "on_each_pair's_order": {"agree": 10, "disagree": 0}, "mean_difference": 9.0, "mean_absolute_difference_as_percent_of_the_mean_size": 4.6, "mean_absolute_difference_in_changes_between_members_as_percent_of_their_mean_size": 23.1}}}]}